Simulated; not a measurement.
{"formula": "LaRuZn2", "space_group": "C2/c", "property": "Mössbauer parameters", "of": {"nucleus": "99Ru"}, "method": {"name": "r²SCAN", "program": "dft", "known_error": "In our tests its isomer shifts missed 11 measured ones by 0.06 mm/s on average, of a range of 1.9."}, "notes": ["The parameters are for atoms at rest. Velocities are for the γ ray of 89.4 keV. The coupling is eQVzz, for the excited level's tabulated quadrupole moment Q of +231 mb (Stone, IAEA, INDC(NDS)-0833, 2021).", "The isomer shift is against Ru metal, from the density at the nucleus by a straight line that is fitted to the measured shifts of 11 sites. Four of those are complex ions, which we calculated in salts of our own choice. We haven't compared this nucleus's calculated couplings with measured ones."], "caution": "The crystal's structure or ground state is in some doubt; see the notes after the results.", "structure": {"cell": {"a": 6.112, "b": 11.452, "c": 4.928, "beta": 114.64}, "sites": [["La", "4e", 0, 0.1354, 0.25], ["Ru", "4e", 0, 0.7893, 0.25], ["Zn", "8f", 0.1051, 0.4038, 0.0471]], "relaxed_in": "r²SCAN", "starting_structure": "a calculated one from the Open Quantum Materials Database"}, "values": {"sites": {"Ru": {"isomer_shift_mm_per_s": -0.36, "quadrupole_coupling_mm_per_s": 1.44, "Vzz_1e21_V_per_m2": 18.5, "asymmetry": 0.36, "Vzz_axis": "at 86° to its shortest bond (to Zn)"}}}, "ground_state": {"method": "r²SCAN", "program": "dft", "energy_above_hull_meV_per_atom": 28, "magnetic_order": "none"}, "notes_on_the_results": {"notes": ["By Löwdin's projections, Ru's d orbitals hold 7.72 electrons, and dxy + dx²−y² − (dxz + dyz)/2 − dz² is +0.07, with z along the axis of Vzz. These counts move charge from anions to cations, so they compare only between sites with like neighbours, and to about 0.03 electron. A positive imbalance makes Vzz more positive, but uneven p orbitals, which aren't counted, often outweigh it.", "The remaining notes are on the crystal's structure and ground state.", "The crystal lies 28 meV per atom above another structure of this formula, one built by analogy with a form of Ca₂LaRu, in space group Pnma."]}, "run_times": {"this_property": ["r²SCAN single point with electric field gradients, 2 runs (8 atoms): 24 s (2,688 k-points) and 38 s (1,224 k-points) on 16 vCPUs.", "r²SCAN single point (8 atoms, 576 k-points): 16 s on 16 vCPUs (AMD EPYC).", "Together these used 21 vCPU-minutes."]}}